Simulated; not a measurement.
{"property": "migration barrier, by several methods", "host": "CdTe", "host_structure": "zinc-blende", "defect": "interstitial B", "charge": 3, "unpaired_electrons": 0, "definition": "The highest point of the lowest path that was found on which the guest can travel without end in at least one direction, counted from the defect's lowest form (a form is a relaxed local minimum), at a fixed charge and spin. As for diffusion in equilibrium, the path needn't pass through that form, though a guest that starts there has to get out of it first. The guest may take a host atom's site while that atom stays beside it (within 3.3 Å for the lowest form, unless the path has a lower one, and about 4.7 Å on the way, or 0.3 Å more in the larger cell). It leaves out the energy to form the defect, and any trapping at others. That path is r²SCAN's, for travel in all three dimensions. A rough first look in r²SCAN tried the charges +3, +1 and −1. This one was taken as the lowest of those over part of the gap. It needn't be the stable one at a given Fermi level.", "in_every_method": "The structures are r²SCAN's, in fixed supercells on the host's r²SCAN lattice, and the other methods' values are at those. A method shares the doubts of those that it builds on. There is no zero-point, thermal or spin–orbit term, and the two functionals have no added dispersion term. The values are for supercells with no spin polarisation, and a state with opposite moments on two parts of the defect can be lower. A charged cell has a uniform background, and no correction, which would nearly cancel in a barrier.", "check_against_measurements": "Only the two functionals were set against measurements of anything like this defect. The search can miss a lower form or path, which no later method would mend, and a measured barrier can include trapping or be along a harder direction.", "methods": [{"method": "r²SCAN", "program": "dft", "how": "Plane-wave PAW DFT, on the host's r²SCAN lattice, with the supercell fixed and all atoms free. Forms were relaxed from many starts and joined by climbing-image elastic bands, in r²SCAN at 420 eV, in 64 sites with 2×2×2 k-points. The search then went on from its low forms and hops in 128 sites with one mean-value k-point. In all it took 114 relaxations and 77 bands in r²SCAN. r²SCAN's barrier is from single points on the deciding structures, at 520 eV with 2×2×2 k-points. Those runs were made earlier, and aren't among the times below.", "known_error": "It missed 10 loosely measured barriers of interstitials, most in nitrides, by 0.43 eV on average (at worst 1.15 too low).", "barrier_eV": 1.03}, {"method": "HSE06", "program": "dft", "how": "r²SCAN's value, plus the change from r²SCAN to HSE06 in self-consistent single points, in 64 sites at 520 eV with 2×2×2 k-points.", "known_error": "With its own structures it did about as well as r²SCAN on those.", "barrier_eV": 1.24}, {"method": "RPA+ on r²SCAN's orbitals", "program": "dft", "how": "r²SCAN's value, plus the change from r²SCAN to exact exchange with random-phase correlation and a local short-range correction, evaluated once on r²SCAN's orbitals. That is for the whole cell of 64 sites at 500 eV, without the cores' correlation, at the one k-point (½, ½, 0).", "known_error": "It wasn't checked on this sort of defect, and was no nearer than r²SCAN to other guests' measured barriers. Another k-point moved its change by up to 0.24 eV in a test with a small gap, and by 0.03 or less in four others.", "barrier_eV": 1.06, "each_run_with_its_scf": ["66.9 minutes on 32 vCPUs, with 42 GiB", "73.3 minutes on 32 vCPUs, with 42 GiB"]}, {"method": "RPA+ on HSE06's orbitals", "program": "dft", "how": "HSE06's value, plus the change from HSE06 to exact exchange with random-phase correlation and a local short-range correction, evaluated once on HSE06's orbitals. That is for the whole cell of 64 sites at 500 eV, without the cores' correlation, at the one k-point (½, ½, 0).", "known_error": "It wasn't checked on this sort of defect, and was no nearer than r²SCAN to other guests' measured barriers. Other k-points moved its change by up to 0.05 eV in five hops in Si and Ge.", "barrier_eV": 1.09, "each_run_with_its_scf": ["76.6 minutes on 60 vCPUs, with 51 GiB", "85.0 minutes on 60 vCPUs, with 51 GiB"]}, {"method": "CCSD(T) embedded in RPA+", "program": "dft", "how": "The value in RPA+ on HSE06's orbitals, plus the change when coupled cluster with singles, doubles and perturbative triples replaces it for a region around the defect, in the same cell and at the same k-point. It keeps about 8 to 11 virtual natural orbitals for each occupied one, with an MP2 correction for more. The rest of the crystal stays in RPA+.", "known_error": "It wasn't checked on this sort of defect, and was no nearer than r²SCAN to other guests' measured barriers. A larger region or more virtual orbitals moved it by up to 0.03 eV in five simple closed-shell hops.", "why_null": "It wasn't run, since a region of whole shells, with all the nearest neighbours of the atoms that change, would have over about 48 occupied orbitals, the limit that was set for these machines' memory.", "barrier_eV": null}], "structures": {"about": "r²SCAN's places in the smaller cell, in Å, of the atoms near the change, at the minimum and then at the saddle, where like atoms are paired by nearness. The saddle needn't lie beside the minimum, so the arrows needn't show a single hop, and an atom's periodic image may be nearer to the guest than the place that is shown.", "unit_cell_ang": [[6.557, 0.0, 0.0], [0.0, 6.557, 0.0], [0.0, 0.0, 6.557]], "supercell_ang": [[0.0, 0.0, 13.115], [13.115, 0.0, 0.0], [0.0, 13.115, 0.0]], "atoms": ["B 0.00 0.00 0.00 → -0.33 0.33 1.67", "Cd -0.49 0.50 3.21 → -0.48 0.48 5.69", "Te -1.74 -0.95 0.95 → -1.88 -0.99 1.31", "Te 0.94 1.75 0.94 → 0.99 1.88 1.29", "Te 0.95 -0.94 -1.74 → 1.19 -1.20 -2.18", "Te -2.18 2.18 4.55 → -2.23 2.22 4.45", "Te 1.23 -1.23 4.51 → 1.18 -1.17 4.20", "Te -2.08 -1.20 7.78 → -2.08 -1.17 7.62", "Te 1.20 2.08 7.78 → 1.16 2.08 7.62", "Cd 3.21 0.51 -0.49 → 2.83 0.33 -0.53", "Cd -0.49 -3.21 -0.50 → -0.34 -2.83 -0.52"]}, "run_times": ["r²SCAN single point, in the DFT code, 2 runs (65 atoms): 63 to 65 s each on 16 vCPUs (AMD EPYC).", "HSE06 single point, in the DFT code, 2 runs (65 atoms): 406 s each on 16 vCPUs (AMD EPYC).", "RPA+ single point on r²SCAN's orbitals, in the DFT code, 2 runs (65 atoms): 4,015 to 4,399 s each on 32 vCPUs (AMD EPYC).", "RPA+ single point on HSE06's orbitals, in the DFT code, 2 runs (65 atoms): 4,598 to 5,098 s each on 60 vCPUs (Intel Xeon)."]}